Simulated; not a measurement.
{"film": "amorphous InGaZnO₄ (cooled at 3 K/ps)", "defect": "one added H", "method": "Plane-wave PAW DFT in VASP 6.6.1, with the potentials In_d, Ga_d_GW, Zn, O and H, at 450 eV, in a periodic amorphous cell of about 72 metal atoms, made self-consistent at the one k-point (¼, ¼, ¼). Each run begins with a rough one in PBEsol, which in a charged cell gives a BRMIX warning, as it starts from neutral atoms. Every run is a single point at a structure that r²SCAN relaxed in our DFT code, in a cell that a learned potential had quenched. A defect's structure is a minimum from a search about one site. It needn't be the lowest there, nor its charge the stable one. The cell has one defect for about 100 O, and a uniform background cancels any charge. Its O are matched to the perfect film's by the least movement, which also names any vacant site, and a distance from the defect is from the nearest of that site and its H. The O K edge is the absorption of X-rays by one O's 1s electron, in the dipole approximation, as the mean of three polarisations. The cell is made self-consistent, without spin, with a whole 1s electron or half of one taken from that O and from the cell, in the meta-GGA r²SCAN or LAK. With that density held, the empty levels are found at four special k-points. A line's energy is its level, plus the cost in total energy of the whole hole in the same functional, plus one constant for each method, which puts crystalline ZnO's highest peak at 537.6 eV, the median of seven published spectra, which span 1.1 eV. Lines are Gaussians, 1 eV wide at half height, and there are no vibrations or excitations of a second electron. Everything is for 528 to 548 eV. The edge is where the cross-section first reaches 0.25 Mb, the mean energy is weighted by it, and a peak is a maximum that stands out by 3% of the highest. An initial-state shift is the depth of r²SCAN's 1s level with no hole, less the mean in the perfect cell. For that, the levels of the half of the atoms that lie furthest from the defect are aligned with the perfect cell's. The O is the hydroxyl's, or at a vacancy the one within 4 Å whose level the vacancy changes most, up or down. It's compared with the O at the same site of the perfect film. A film's spectrum would be the mean over all its O. The initial-state shifts aren't corrected for the charged defect's periodic images or background. In, Ga and Zn count as bonded to O within 2.65, 2.35 and 2.5 Å, and to H within 2.45, 2.2 and 2.25, and H to O within 1.3.", "film's_making": "The film is modelled by 8 cubic, periodic and stoichiometric cells of 168 atoms, with no surface and no hydrogen of their own. A learned potential cooled each from a melt, at 3 K/ps from 1,900 to 700 K, at no pressure. r²SCAN relaxed the cells to zero pressure, though a cube keeps a shear stress of about 1 GPa, and aged them: it put a vacancy (neutral, and +2) or a proton at each O, or a hydride beside each metal atom, relaxed, undid that and relaxed again, and kept any form that was over 0.04 eV lower with no O–O or metal–metal bond. A wider search can still find lower ones. A sputtered or ALD film isn't made so, and its structure may differ.", "known_errors": "At three sites in r²SCAN with a whole hole, a 3×3×3 mesh in place of the four k-points changed the cross-section by 1% on average, and moved the edge and peaks by at most 0.1 eV, though a faint peak can come or go. No larger cell was tried, and no second code has repeated a spectrum.", "lab_check": "Six measured peaks of crystalline β-Ga₂O₃, In₂O₃ and Mg(OH)₂ were compared with our nearest ones. On the scale that we had fixed beforehand, from the highest peaks of ZnO and MgO, r²SCAN's with a whole hole were 1.0 eV off on average, or 30% of the peaks' spacing, which misses our bar of 15%. That matched different peaks of MgO, so after seeing the spectra we set the scale here on ZnO alone. On it the miss is 0.5 eV (15%) with a whole hole in either functional, which is no fresh test. Half a hole does as well on the oxides, but gives no separate first peak in the hydroxide. The heights weren't checked, and we found no measured spectrum of a film like these or of a defect.", "series": "O K edges: added H atoms in amorphous InGaZnO₄ (cooled at 3 K/ps)", "cell": {"name": "cell 5, site 73", "atoms_with_no_defect": "In24 Ga24 Zn24 O96", "side_Å": 12.88, "film's_density_g/cm³": 5.88}, "charge": "+1", "hydrogen_is": "a hydroxyl", "atoms_within_4_Å_of_the_defect_or_described_below,_by_their_numbers_in_this_cell,_xyz_in_Å": "H 168: 0.00 0.00 0.00; O 98: 0.42 -0.65 -0.63; O 86: -0.81 1.33 0.72; Zn 51: -2.16 0.54 -0.36; Ga 45: 0.50 0.52 -2.30; Zn 65: 2.41 -0.11 -0.02; O 136: 1.87 -0.13 1.81; In 14: -0.65 -2.52 -0.27; Zn 66: 0.35 1.29 2.29; O 149: -1.39 0.61 -2.19; O 73: -0.48 -1.96 1.88; O 74: 1.03 2.09 -1.50; O 135: -2.43 -1.37 -0.31; In 21: -0.14 3.16 -0.12; O 80: 2.43 -0.11 -2.06; Zn 67: 1.41 -1.95 2.46; In 9: -1.83 -0.68 3.09; O 117: 1.15 3.10 1.90; O 143: -0.10 0.15 3.86; O 144: 1.16 -3.55 -1.07; In 2: 2.24 -2.26 -2.29; O 85: 3.48 -1.85 -0.29; O 95: 0.63 -1.71 -3.53; O 125: 3.60 1.66 0.47", "about_this_form": ["A wider search in r²SCAN has since found a lower form at this site and charge."], "O": "atom 98", "is": "a hydroxyl's O", "neighbours_(and_how_many_O_each_metal_has)": "Ga at 2.04 Å (5 O), Zn at 2.16 Å (5 O), In at 2.18 Å (6 O); H at 1.001 Å", "from_the_defect_Å": 1.0, "in_the_perfect_film": "Ga at 1.91 Å (5 O), In at 2.09 Å (6 O), Zn at 2.09 Å (5 O), In at 2.29 Å (6 O)", "moved_from_there_Å": 0.5, "initial-state_shift_in_r²SCAN_eV": 0.4, "of_which_the_change_from_the_perfect_film_eV": 0.96, "absorption_in_the_perfect_film": {"cross-section_in_Mb_at_every_0.5_eV_from_528_eV": {"r²SCAN, whole hole": "0.00 0.00 0.00 0.00 0.00 0.02 0.06 0.12 0.20 0.34 0.59 0.83 0.91 0.91 0.92 0.81 0.72 0.70 0.79 0.95 0.83 0.68 0.66 0.69 0.71 0.69 0.63 0.54 0.45 0.40 0.35 0.32 0.33 0.33 0.31 0.26 0.24 0.25 0.29 0.31 0.31", "r²SCAN, half a hole": "0.00 0.00 0.00 0.00 0.02 0.06 0.10 0.15 0.22 0.34 0.54 0.70 0.81 0.98 1.02 0.88 0.74 0.72 0.95 1.05 0.94 0.90 0.86 0.90 0.95 0.92 0.83 0.69 0.60 0.52 0.44 0.43 0.44 0.42 0.36 0.30 0.30 0.32 0.34 0.34 0.35", "LAK, whole hole": "0.00 0.00 0.00 0.00 0.00 0.02 0.07 0.12 0.20 0.33 0.57 0.82 0.92 0.92 0.89 0.77 0.70 0.69 0.78 0.91 0.78 0.66 0.65 0.66 0.68 0.65 0.60 0.53 0.46 0.40 0.35 0.32 0.32 0.32 0.30 0.26 0.24 0.25 0.28 0.30 0.30"}, "peaks_in_eV_(and_Mb)": {"r²SCAN, whole hole": "534.8 (0.92), 537.5 (0.96), 540.0 (0.71)", "r²SCAN, half a hole": "534.8 (1.04), 537.4 (1.06), 540.0 (0.95)", "LAK, whole hole": "534.5 (0.92), 537.5 (0.91), 539.9 (0.68)"}, "edge_eV": {"r²SCAN, whole hole": 532.2, "r²SCAN, half a hole": 532.17, "LAK, whole hole": 532.23}, "mean_energy_eV": {"r²SCAN, whole hole": 538.5, "r²SCAN, half a hole": 538.81, "LAK, whole hole": 538.48}}, "absorption_with_the_defect": {"cross-section_in_Mb_at_every_0.5_eV_from_528_eV": {"r²SCAN, whole hole": "0.00 0.00 0.00 0.00 0.00 0.00 0.00 0.00 0.02 0.05 0.11 0.18 0.29 0.46 0.71 0.87 0.92 0.99 1.01 1.02 1.10 1.26 1.21 0.94 0.84 0.84 0.83 0.84 0.81 0.70 0.59 0.50 0.42 0.37 0.32 0.29 0.30 0.29 0.26 0.27 0.29", "r²SCAN, half a hole": "0.00 0.00 0.00 0.00 0.00 0.00 0.00 0.02 0.04 0.08 0.12 0.17 0.27 0.45 0.61 0.71 0.83 0.82 0.72 0.64 0.66 0.93 1.24 1.36 1.26 1.08 1.11 1.28 1.21 1.05 0.93 0.76 0.61 0.52 0.44 0.41 0.39 0.35 0.34 0.34 0.33", "LAK, whole hole": "0.00 0.00 0.00 0.00 0.00 0.00 0.00 0.00 0.01 0.04 0.10 0.16 0.25 0.41 0.66 0.87 0.94 0.99 1.03 1.05 1.11 1.20 1.17 0.91 0.78 0.79 0.81 0.81 0.79 0.70 0.60 0.52 0.44 0.38 0.33 0.29 0.29 0.29 0.26 0.27 0.28"}, "peaks_in_eV_(and_Mb)": {"r²SCAN, whole hole": "538.7 (1.29)", "r²SCAN, half a hole": "536.2 (0.85), 539.5 (1.36), 541.6 (1.29)", "LAK, whole hole": "538.7 (1.23)"}, "edge_eV": {"r²SCAN, whole hole": 533.86, "r²SCAN, half a hole": 533.91, "LAK, whole hole": 533.99}, "mean_energy_eV": {"r²SCAN, whole hole": 539.6, "r²SCAN, half a hole": 540.28, "LAK, whole hole": 539.64}}, "change_from_the_perfect_film_eV": {"edge": {"r²SCAN, whole hole": 1.66, "r²SCAN, half a hole": 1.74, "LAK, whole hole": 1.77}, "mean energy": {"r²SCAN, whole hole": 1.1, "r²SCAN, half a hole": 1.48, "LAK, whole hole": 1.16}}, "run_times": ["r²SCAN ground state, with core levels and field gradients, in VASP, 2 runs (168 to 169 atoms): 634 to 863 s each on 16 vCPUs (AMD EPYC, Intel Xeon).", "r²SCAN single point with a core hole, and its absorption at that density, in VASP, 2 runs (168 to 169 atoms): 2,130 to 2,429 s each on 16 vCPUs (AMD EPYC, Intel Xeon).", "r²SCAN single point with half a core hole, and its absorption at that density, in VASP, 2 runs (168 to 169 atoms): 2,253 to 2,587 s each on 16 vCPUs (AMD EPYC).", "LAK single point with a core hole, and its absorption at that density, in VASP, 2 runs (168 to 169 atoms): 2,081 to 2,164 s each on 16 vCPUs (Intel Xeon).", "LAK ground state, with core levels and field gradients, in VASP, 2 runs (168 to 169 atoms): 936 to 1,425 s each on 16 vCPUs (Intel Xeon)."]}